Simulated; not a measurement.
{"formula": "SnTa2O6", "space_group": "C2/c", "property": "barrier to an ion's migration", "of": {"ion": "Sn", "charge": 2, "mechanism": "interstitial", "path": "the easiest"}, "method": {"name": "r²SCAN in a supercell, on paths from nudged elastic bands in the learned potential PET-MAD", "program": "The DFT code, with UPET 0.3.1 and ASE 3.30 for the paths", "known_error": "For insulators' own interstitials we have compared only four barriers with measurements, and plain r²SCAN was 0.2 to 0.4 eV too low for F in three fluorites, and 0.06 for Ag in AgBr."}, "notes": ["The barrier is the least energy, above the lowest form of one isolated interstitial, at which the hops that were found join into an endless path. The energy to make the interstitial, its binding to other defects, and zero-point motion are left out.", "The potential's own values and the hops' lengths come from structures that the learned potential PET-MAD relaxed and DFT didn't. The potential was trained on r²SCAN, and has no notion of charge.", "Within one search, any second potential only recalculates the energies, with no atom moved, and its figures aren't given here.", "Fixed settings of the search for hops, unless a run says otherwise: BFGS relaxes the defect's forms to 0.015 eV/Å or for 150 steps, whichever comes first. A band starts with 5 to 9 images between its ends, and has springs of 1 eV/Å² and the improved tangent. FIRE moves it to 0.3 eV/Å or for 25 steps, and then, with its top image climbing and looser limits for the others, to 0.04 eV/Å or for 80 steps. A band that passes a resting place is split there. A top image that hasn't settled is then moved on its own, by BFGS. A hop is given up if its ends relax to other places, if over 0.12 eV/Å is left on its top image, or if an atom jumps over 2.2 Å between images. In a larger cell BFGS relaxes each form and saddle to 0.01 eV/Å or for 110 steps, with a saddle kept from moving along its band. Any band still running 120 minutes into the search is stopped, and so is any relaxation at 180 minutes.", "Fixed settings of DFT's correction of a hop: it takes up to 10 quasi-Newton steps, which start from the potential's force constants and move no atom over 0.2 Å. They end once the next is predicted to change the energy by under 0.02 eV, or 0.06 after the last that is allowed, and that change is added. A saddle whose first forces reach 0.15 eV/Å (rms) is also tested by a step off it, if any step is left.", "The values leave out spin–orbit coupling.", "The remaining notes are on the crystal's structure and ground state.", "The gap in r²SCAN is typically 20 to 30% too narrow, by our tests."], "caution": "Some of these results are doubtful; see the notes after them.", "structure": {"cell": {"a": 17.264, "b": 4.87, "c": 5.556, "beta": 91.38}, "sites": [["Sn", "4e", 0, 0.2289, 0.25], ["Ta", "8f", 0.1699, 0.2434, 0.6635], ["O", "8f", 0.073, 0.08, 0.5945], ["O", "8f", 0.1442, 0.4594, 0.928], ["O", "8f", 0.2188, 0.062, 0.3515]], "relaxed_in": "r²SCAN", "starting_structure": "a calculated one from the Materials Project"}, "values": {"barrier_eV": 0.82, "path_crosses_the_crystal": "along c", "hops_calculated_in_DFT": [{"between": "two like forms of the interstitial", "atoms_move_by_Å": [2.1, 1.45, 1.45], "saddle_above_the_lowest_form_eV": 0.82}], "neighbours_of_the_ion_that_moves_farthest": {"at_the_limiting_saddle": "4 O at 2.38 to 2.60 Å, 3 more O at 3.01 to 3.21 Å and 4 Ta at 3.30 to 3.85 Å", "nearest_other_atom_there": "Sn at 2.88 Å", "nearest_O_there_had_they_not_moved": "2.44 to 2.64 Å"}, "by_the_learned_potential_alone": {"barrier_without_size_correction_eV": null, "energies_along_the_limiting_hop_without_size_correction_eV": [0.0, 0.38, 0.81, 0.91, 0.86, 0.42, 0.02], "limiting_hop_bows_by_Å": 0.1}}, "ground_state": {"method": "r²SCAN", "program": "dft", "energy_above_hull_meV_per_atom": 0, "magnetic_order": "none"}, "notes_on_the_results": {"notes": ["The supercell has 108 atoms and repeats every 11.1 Å, with the crystal's lattice held. The interstitial is made by adding Sn²⁺, against a uniform background charge, so no polaron goes with it.", "As the potential relaxes it in this supercell, without DFT, the interstitial is a pair of Sn atoms 2.85 Å apart, in place of one on a site of Sn.", "The barrier isn't corrected for the strain between the defect and its periodic copies, which is often worth 0.1 eV. The potential's correction, from a cell of 324 atoms (15.7 Å), wasn't applied, since its energies, on structures that it relaxed and DFT didn't, shift there against each other by up to 0.17 eV, which is more than strain would explain, so the cell's size may matter more than usual. By a sum over point charges, the charge's interaction with its copies makes the barrier too high by about 0.8 eV divided by the static permittivity, which wasn't calculated.", "On the potential's interstitial and saddle, r²SCAN found forces of 0.18 eV/Å (rms). Relaxing them in r²SCAN moved atoms by up to 0.06 Å. That took 2 steps for the interstitial and 1 step for the saddle.", "No barrier is given for all three directions, since the search in the learned potential found no path in all three directions among the hops of up to 6.3 Å that it screened. Longer hops, and paths by way of any but the lowest few resting places, weren't tried.", "The potential's own barrier has no value, since the top of a hop that may decide the barrier changes from 0.91 to 1.08 eV between supercells of 108 and 324 atoms. Taken as they stand, its energies give 0.91 eV in this supercell.", "The search follows a limited number of forms and hops, and can miss a lower path. Of 5 candidate hops, all were followed to a saddle, and 1 of those proved to be several hops in a row.", "The remaining notes are on the crystal's structure and ground state.", "The crystal's relaxation began in space group Cc with 18 atoms in the primitive cell, and ended within 0.03 Å of the higher symmetry of space group C2/c."]}, "run_times": {"this_property": ["The learned potential PET-MAD, relaxations and nudged elastic bands for an interstitial's hops (109 atoms, at least 5 paths, minima and saddles relaxed again with 325 atoms): 31 min on 16 vCPUs (AMD EPYC).", "The learned potential PET-MAD, finite-difference Hessian to precondition DFT's steps, 2 runs (109 atoms): 89 s to 2.7 min each on 4 vCPUs.", "r²SCAN single point, 5 runs (109 atoms, 1 k-point, charged cell): 34 to 89 s each on 4 vCPUs, summing to 5.8 min.", "Together these used 9.0 vCPU-hours."]}}